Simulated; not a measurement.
{"formula": "Zr7O11N2", "space_group": "P1", "property": "dielectric response", "method": {"name": "r²SCAN perturbation theory, at 0 K", "program": "dft"}, "notes": ["The indices and the reflectance, at normal incidence, hold well below the gap and above the vibrations, and the polarisability is by Clausius and Mossotti's relation. A single permittivity is a mean over directions, and the single index and the reflectance follow from the mean electronic permittivity. The principal indices are listed lowest first, and the birefringence is their spread.", "Tensors have x along a and y in the plane of a and b, and a Born tensor is that of the atom at its site's listed position, with a row for each direction of the field. An element's sites are numbered in the structure's order.", "The listed frequencies are harmonic, at Γ and transverse, with each degenerate set given once. Stability away from Γ wasn't calculated.", "The static permittivity is for a cell that keeps its shape, so it leaves out any part from a piezoelectric strain.", "The remaining notes are on the crystal's structure and ground state.", "The gap in r²SCAN is typically 20 to 30% too narrow, by our tests."], "caution": "Some of these results are doubtful; see the notes after them.", "values": {"static_permittivity": 31.1, "electronic_permittivity": 5.54, "ionic_permittivity": 25.6, "refractive_index": 2.35, "principal_refractive_indices": [2.344, 2.35, 2.367], "birefringence": 0.023, "reflectance_below_the_gap": 0.163, "electronic_polarisability_Å3_per_formula_unit": 33.8, "static_permittivity_tensor": [[30.1, 1.5, -1.6], [1.5, 30.4, 0.6], [-1.6, 0.6, 32.9]], "electronic_permittivity_tensor": [[5.57, 0.01, -0.04], [0.01, 5.5, 0.01], [-0.04, 0.01, 5.54]], "born_charges_e": [{"site": "Zr1", "mean": 5.3, "tensor": [[5.49, 0.69, 0.25], [0.64, 4.8, 0.12], [0.07, 0.27, 5.62]]}, {"site": "Zr2", "mean": 5.09, "tensor": [[4.91, -0.4, -0.59], [-0.21, 5.14, 0.15], [-0.34, 0.15, 5.23]]}, {"site": "Zr3", "mean": 5.52, "tensor": [[5.3, -0.7, -0.14], [-0.43, 5.49, -0.08], [-0.22, -0.04, 5.76]]}, {"site": "Zr4", "mean": 5.3, "tensor": [[5.07, 0.22, -0.53], [0.07, 5.45, 0.36], [-0.52, 0.41, 5.37]]}, {"site": "Zr5", "mean": 5.28, "tensor": [[5.47, 0.78, 0.08], [0.71, 5.02, 0.39], [0.13, -0.03, 5.36]]}, {"site": "Zr6", "mean": 5.6, "tensor": [[5.92, -0.26, -0.38], [-0.04, 5.32, -0.34], [-0.49, -0.26, 5.55]]}, {"site": "Zr7", "mean": 5.16, "tensor": [[5.91, -0.08, 0.22], [0.13, 5.09, 0.41], [0.28, 0.31, 4.49]]}, {"site": "Zr8", "mean": 5.33, "tensor": [[4.64, -0.28, 0.04], [-0.59, 5.72, 0.07], [0.02, 0.18, 5.62]]}, {"site": "Zr9", "mean": 5.22, "tensor": [[5.01, 0.21, 0.22], [0.38, 5.29, -0.49], [0.26, -0.38, 5.36]]}, {"site": "Zr10", "mean": 5.71, "tensor": [[5.05, -1.02, -0.25], [-1.06, 6.38, -0.48], [-0.29, -0.33, 5.69]]}, {"site": "Zr11", "mean": 5.29, "tensor": [[5.39, 0.43, 0.51], [0.13, 5.25, -0.07], [0.52, 0.19, 5.23]]}, {"site": "Zr12", "mean": 5.11, "tensor": [[5.13, 0.3, -0.09], [0.13, 5.24, 0.48], [-0.1, 0.08, 4.97]]}, {"site": "Zr13", "mean": 5.32, "tensor": [[5.76, 0.07, -0.31], [0.27, 5.2, 0.33], [-0.21, 0.38, 5.0]]}, {"site": "Zr14", "mean": 5.4, "tensor": [[5.88, 0.01, -0.13], [0.02, 5.25, -0.65], [-0.23, -0.71, 5.08]]}, {"site": "O1", "mean": -2.84, "tensor": [[-3.21, -0.04, 0.13], [0.07, -2.62, -0.02], [0.18, -0.01, -2.7]]}, {"site": "O2", "mean": -2.8, "tensor": [[-2.77, -0.11, 0.02], [0.09, -2.75, 0.36], [-0.03, 0.22, -2.88]]}, {"site": "O3", "mean": -2.76, "tensor": [[-2.53, 0.15, 0.33], [0.13, -2.89, 0.57], [0.08, 0.52, -2.87]]}, {"site": "O4", "mean": -2.65, "tensor": [[-2.75, 0.15, 0.09], [-0.08, -2.66, -0.03], [-0.03, -0.02, -2.55]]}, {"site": "O5", "mean": -2.84, "tensor": [[-2.38, 0.59, 0.65], [0.76, -3.21, 0.55], [0.5, 0.56, -2.92]]}, {"site": "O6", "mean": -2.83, "tensor": [[-2.82, -0.65, -0.01], [-0.62, -2.89, -0.4], [0.06, -0.39, -2.77]]}, {"site": "O7", "mean": -2.64, "tensor": [[-3.01, 0.09, 0.09], [-0.01, -2.25, -0.23], [0.12, -0.27, -2.66]]}, {"site": "O8", "mean": -2.64, "tensor": [[-2.75, 0.36, -0.26], [0.22, -2.21, 0.1], [-0.12, 0.05, -2.95]]}, {"site": "O9", "mean": -2.81, "tensor": [[-3.04, 0.62, 0.27], [0.61, -2.92, -0.42], [0.27, -0.24, -2.47]]}, {"site": "O10", "mean": -2.89, "tensor": [[-2.27, -0.79, 0.06], [-0.88, -3.01, -0.68], [0.2, -0.44, -3.41]]}, {"site": "O11", "mean": -2.76, "tensor": [[-2.96, -0.65, 0.11], [-0.69, -3.18, 0.38], [0.03, 0.31, -2.15]]}, {"site": "O12", "mean": -2.87, "tensor": [[-3.01, 0.46, 0.07], [0.43, -2.62, -0.5], [0.08, -0.64, -2.98]]}, {"site": "O13", "mean": -2.67, "tensor": [[-2.43, -0.23, 0.54], [-0.11, -2.36, 0.7], [0.4, 0.56, -3.22]]}, {"site": "O14", "mean": -2.84, "tensor": [[-3.09, 0.87, 0.13], [0.88, -2.7, -0.77], [-0.1, -0.88, -2.71]]}, {"site": "O15", "mean": -2.89, "tensor": [[-3.41, -1.0, -0.27], [-1.08, -3.54, 0.51], [-0.35, 0.34, -1.74]]}, {"site": "O16", "mean": -2.71, "tensor": [[-2.69, 0.32, 0.02], [0.35, -2.68, -0.38], [-0.01, -0.33, -2.76]]}, {"site": "O17", "mean": -2.73, "tensor": [[-2.47, 0.31, -0.27], [0.31, -2.67, -0.08], [0.11, 0.03, -3.04]]}, {"site": "O18", "mean": -2.64, "tensor": [[-2.23, -0.12, 0.13], [-0.07, -2.91, -0.19], [0.18, -0.29, -2.79]]}, {"site": "O19", "mean": -2.8, "tensor": [[-2.86, 0.27, -0.15], [0.18, -3.17, 0.08], [0.14, 0.09, -2.37]]}, {"site": "O20", "mean": -2.85, "tensor": [[-2.65, -0.12, -0.1], [-0.02, -2.95, 0.11], [-0.16, 0.27, -2.93]]}, {"site": "O21", "mean": -2.71, "tensor": [[-2.59, 0.06, -0.09], [-0.17, -2.64, 0.08], [-0.09, 0.04, -2.91]]}, {"site": "O22", "mean": -2.71, "tensor": [[-2.65, 0.18, 0.05], [0.21, -3.11, 0.39], [-0.05, 0.4, -2.38]]}, {"site": "N1", "mean": -3.48, "tensor": [[-3.91, 0.1, -0.22], [0.04, -3.29, -0.45], [-0.21, -0.35, -3.23]]}, {"site": "N2", "mean": -3.37, "tensor": [[-3.38, -0.28, 0.37], [-0.25, -3.17, 0.33], [0.45, 0.54, -3.56]]}, {"site": "N3", "mean": -3.4, "tensor": [[-3.16, -0.31, -0.27], [-0.23, -3.18, -0.2], [-0.2, -0.2, -3.86]]}, {"site": "N4", "mean": -3.49, "tensor": [[-3.91, -0.18, -0.32], [-0.2, -3.06, -0.06], [-0.34, -0.07, -3.51]]}], "infrared_active_frequencies_cm-1": [82, 93, 96, 106, 114, 115, 117, 123, 127, 136, 139, 144, 147, 152, 156, 157, 164, 167, 171, 172, 176, 181, 186, 194, 200, 206, 212, 218, 223, 229, 236, 238, 242, 248, 253, 257, 259, 268, 270, 274, 280, 283, 288, 292, 295, 296, 297, 301, 311, 315, 316, 323, 325, 331, 333, 335, 340, 345, 354, 358, 363, 365, 374, 377, 386, 392, 396, 400, 406, 412, 416, 424, 427, 435, 442, 448, 456, 460, 464, 467, 475, 478, 486, 489, 497, 503, 504, 516, 519, 526, 533, 537, 544, 544, 553, 561, 570, 577, 584, 585, 598, 601, 605, 611, 623, 660, 664, 675, 679, 684, 691, 707, 708, 713, 723, 734, 780], "permittivity_that_each_adds": [1.3, 0.55, 0.9, 0.78, 0.39, 0.07, 0.41, 0.1, 0.1, 0.02, 0.34, 0.08, 0.15, 0.25, 0.02, 0.22, 0.26, 0.03, 1.26, 0.19, 0.38, 0.32, 0.32, 0.29, 0.01, 0.17, 0.32, 0.59, 0.17, 0.65, 0.78, 0.64, 0.18, 0.25, 0.12, 0.42, 0.15, 0.35, 0.19, 0.2, 0.25, 0.14, 0.13, 0.44, 0.32, 0.35, 1.02, 0.23, 0.5, 0.19, 0.47, 0.06, 0.27, 0.21, 0.54, 0.43, 0.43, 0.07, 0.19, 0.14, 0.34, 0.6, 0.43, 0.61, 0.13, 0.16, 0.62, 0.74, 0.13, 0.34, 0.16, 0.06, 0.05, 0.06, 0.07, 0.02, 0.08, 0.03, 0.05, 0.03, 0.04, 0.0, 0.06, 0.02, 0.04, 0.03, 0.07, 0.04, 0.0, 0.01, 0.01, 0.02, 0.02, 0.02, 0.01, 0.01, 0.02, 0.0, 0.01, 0.01, 0.0, 0.0, 0.01, 0.0, 0.0, 0.01, 0.01, 0.01, 0.01, 0.0, 0.01, 0.01, 0.0, 0.01, 0.01, 0.01, 0.0], "other_optical_frequencies_cm-1": [], "highest_polar_longitudinal_frequency_cm-1": 784}, "structure": {"cell": {"a": 8.08, "b": 8.09, "c": 8.12, "alpha": 72.8, "beta": 72.28, "gamma": 72.46}, "sites": [["Zr", "1a", 0, 0, 0], ["Zr", "1a", 0.0128, 0.8403, 0.6352], ["Zr", "1a", 0.0834, 0.5769, 0.284], ["Zr", "1a", 0.1568, 0.3866, 0.9206], ["Zr", "1a", 0.2127, 0.1876, 0.5854], ["Zr", "1a", 0.3302, 0.9456, 0.2369], ["Zr", "1a", 0.3958, 0.6948, 0.8932], ["Zr", "1a", 0.4401, 0.5077, 0.5375], ["Zr", "1a", 0.5212, 0.317, 0.1823], ["Zr", "1a", 0.6052, 0.1012, 0.7932], ["Zr", "1a", 0.6917, 0.8857, 0.4111], ["Zr", "1a", 0.7474, 0.702, 0.0441], ["Zr", "1a", 0.8064, 0.491, 0.7146], ["Zr", "1a", 0.893, 0.2254, 0.3389], ["O", "1a", 0.1144, 0.0537, 0.4419], ["O", "1a", 0.1201, 0.144, 0.1164], ["O", "1a", 0.2007, 0.9408, 0.7674], ["O", "1a", 0.2087, 0.8007, 0.1162], ["O", "1a", 0.2517, 0.7353, 0.4468], ["O", "1a", 0.2734, 0.5959, 0.7648], ["O", "1a", 0.2855, 0.4717, 0.0779], ["O", "1a", 0.308, 0.4175, 0.392], ["O", "1a", 0.442, 0.0655, 0.4048], ["O", "1a", 0.4829, 0.1453, 0.0586], ["O", "1a", 0.5147, 0.871, 0.9381], ["O", "1a", 0.5668, 0.7644, 0.2734], ["O", "1a", 0.5793, 0.7004, 0.6296], ["O", "1a", 0.6401, 0.3881, 0.3508], ["O", "1a", 0.6489, 0.351, 0.6932], ["O", "1a", 0.7791, 0.1266, 0.1886], ["O", "1a", 0.8849, 0.7921, 0.1945], ["O", "1a", 0.9213, 0.6901, 0.509], ["O", "1a", 0.9503, 0.5985, 0.8249], ["O", "1a", 0.9504, 0.4746, 0.1572], ["O", "1a", 0.9843, 0.3671, 0.4853], ["O", "1a", 0.9962, 0.263, 0.8232], ["N", "1a", 0.3509, 0.2653, 0.7179], ["N", "1a", 0.6274, 0.5181, 0.9774], ["N", "1a", 0.7751, 0.0211, 0.5471], ["N", "1a", 0.8458, 0.9315, 0.8737]], "relaxed_in": "r²SCAN", "starting_structure": "a calculated one from the Materials Project"}, "ground_state": {"method": "r²SCAN", "program": "dft", "energy_above_hull_meV_per_atom": 36, "magnetic_order": "none"}, "notes_on_the_results": {"notes": ["The k-mesh may be coarse for the vibrations. It wasn't refined further, since a small error in their forces would change the static permittivity by under 4%.", "Of the 25.6 that the ions add to the mean permittivity, 1.30 comes from the vibration at 82 cm⁻¹ (kinetic energy 74% Zr and 25% O). The polar vibrations' mean frequency, weighted by what each adds and taken over inverse squares, is 174 cm⁻¹.", "The lowest optical vibration's kinetic energy is 74% Zr and 25% O, and the highest one's 55% O and 43% N."], "on_the_method": {"known_error": "In our tests against measurements, in r²SCAN, electronic permittivities over 5, in transition metals' compounds, were typically 16% too high (12 crystals), and static ones from 20 to 40 were 16% off (20, mostly measured at room temperature)."}}, "run_times": {"this_property": ["r²SCAN DFPT Γ-point phonons, permittivity and Born charges with their ground state (40 atoms, 3×3×3 k-mesh, further k-points of its own for the field's response): 5.8 min on 16 vCPUs (Intel Xeon 6975P-C)."]}}